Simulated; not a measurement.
{"material": "amorphous Ni₆₄Al₂₀P₁₆", "nominal_atomic_percent": {"Al": 20.0, "Ni": 64.0, "P": 16.0}, "how_its_cells_were_made": "The learned potential PET-MAD-S 1.6 cooled 6 melts of about 100 atoms (starting temperature 1600 to 1900 K) at 18 to 21 K/ps, with its pressure corrected to DFT's, to 45% of their starting temperature, and then to 300 K in a few ps. VASP, in r²SCAN at one k-point, without spin, then relaxed each glass's atoms and volume at 0 K. So fast a quench leaves more disorder than a real glass has, and the composition may really crystallise or unmix.", "cell": "Number 2 of 6. One cell's values scatter about the glass's.", "atoms_in_the_cell": {"Al": 20, "Ni": 64, "P": 16}, "structure": {"method": "A learned potential's quench, relaxed in r²SCAN by VASP.", "cubic_cell_side_angstrom": 10.467, "positions_angstrom": {"Al": [[9.15, 3.47, 7.52], [3.45, 4.13, 1.94], [8.15, 5.9, 10.45], [4.37, 3.25, 8.39], [1.75, 8.14, 9.76], [8.65, 6.94, 4.15], [4.16, 5.65, 10.19], [6.45, 4.15, 6.63], [7.4, 4.54, 3.78], [0.43, 9.12, 3.97], [4.23, 0.57, 1.06], [9.27, 9.56, 8.2], [6.87, 8.77, 5.11], [8.64, 0.57, 4.53], [0.79, 3.62, 5.61], [6.44, 0.29, 2.92], [2.45, 6.83, 6.65], [0.24, 4.85, 10.14], [7.01, 2.19, 8.79], [8.48, 0.19, 0.92]], "Ni": [[4.34, 5.41, 7.21], [3.36, 3.51, 6.02], [4.86, 3.11, 0.22], [9.27, 8.9, 5.73], [3.87, 8.19, 0.62], [0.25, 5.25, 7.49], [6.04, 6.64, 3.81], [1.44, 8.28, 1.96], [8.45, 9.21, 3.16], [8.77, 4.44, 1.75], [5.26, 9.71, 7.43], [9.73, 1.24, 6.73], [5.19, 2.41, 2.47], [1.05, 4.21, 1.93], [0.59, 1.14, 4.58], [2.11, 6.19, 0.81], [8.09, 5.63, 8.06], [7.21, 10.24, 9.28], [0.37, 6.78, 5.33], [7.45, 0.01, 6.78], [9.11, 2.9, 4.72], [5.38, 1.85, 6.68], [10.01, 2.51, 0.83], [8.55, 3.66, 9.8], [10.13, 5.0, 3.74], [1.15, 0.08, 8.39], [8.15, 2.09, 2.51], [2.81, 1.66, 9.5], [5.11, 1.03, 9.2], [6.37, 9.27, 1.05], [10.37, 9.62, 10.31], [4.67, 7.99, 5.73], [2.78, 9.31, 6.74], [2.39, 0.14, 3.12], [10.13, 6.4, 1.47], [6.73, 6.39, 6.01], [2.37, 2.71, 3.75], [5.3, 0.07, 5.01], [3.37, 9.75, 9.2], [3.78, 6.43, 2.63], [6.57, 2.31, 4.48], [2.17, 2.03, 1.43], [0.08, 0.38, 2.19], [6.23, 4.63, 9.3], [8.31, 8.31, 10.29], [9.27, 1.28, 9.2], [8.88, 5.16, 5.78], [10.06, 7.04, 9.25], [2.91, 1.04, 5.57], [0.62, 2.86, 8.78], [4.89, 4.3, 4.0], [5.83, 5.12, 1.63], [0.69, 8.23, 7.41], [2.49, 7.64, 4.34], [6.11, 7.15, 10.19], [2.34, 5.11, 4.36], [2.48, 3.9, 10.12], [4.51, 9.16, 2.81], [6.52, 1.33, 0.69], [2.13, 10.13, 0.72], [4.16, 7.57, 8.47], [7.4, 8.13, 7.6], [7.72, 7.1, 1.97], [2.15, 6.02, 8.83]], "P": [[3.44, 9.54, 4.65], [3.57, 0.79, 7.63], [5.56, 7.4, 1.87], [0.03, 2.61, 2.98], [0.75, 10.19, 6.28], [4.4, 2.23, 4.52], [0.84, 1.18, 10.3], [4.24, 6.03, 5.0], [6.01, 6.46, 8.09], [9.69, 8.48, 1.55], [7.67, 2.05, 6.28], [7.0, 3.41, 0.94], [1.31, 6.31, 2.93], [2.14, 4.11, 7.78], [9.36, 7.03, 7.02], [5.38, 9.15, 9.55]]}}, "density": {"method": "The volume that VASP's r²SCAN gave after the learned potential's quench.", "known_error": "Against 31 measured amorphous metals it was 3% high on average, and its root-mean-square error in a change was 9%.", "g_per_cm3": 6.94}, "resistivity": {"method": "Calculated by the Kubo–Greenwood formula, in r²SCAN without spin, by our plane-wave PAW DFT code, at 500 eV on a shifted 3×3×3 mesh. The formula's delta function is broadened to a half-width of 0.1 eV at 1/e of its height. The conductivity is averaged over the axes. The structure is VASP's relaxed one, with no thermal motion, so the temperature enters only by the Fermi function. Spin–orbit coupling, localisation beyond the cell, and a real sample's impurities, voids and surfaces are left out.", "known_error": "It narrowly missed our bar on 93 measured amorphous metals with under 40% of Mn, Fe and Co. It was about 10% low on average, and the root-mean-square error of the logarithm was 26% (32% among films), against 53% for one constant. By a split made afterwards, the 71 that are based on transition metals give 21% against 28%, with 83% of clearly different pairs in the right order, where our bar is 85%. All ten that measure over 300 µΩ cm came out at 0.4 to 0.7 of that. Only one of the 93 held nitrogen, and none was a boride or phosphide of an early transition metal.", "at_300_k_microohm_cm": 159.0, "at_other_broadenings_microohm_cm": {"0.05 eV": 191.0, "0.2 eV": 147.0, "0.4 eV": 150.0}, "notes_on_the_results": {"cautions": ["Among the checked alloys that were calculated at 100 to 200 µΩ cm, one constant did as well as this method (22%), so a small difference from another such alloy may not be real."]}}, "density_of_states": {"method": "Our sums over the same levels, in r²SCAN without spin, by our plane-wave PAW DFT code, each broadened by exp(−x²/s²) with s = 0.15 eV, and counting both spins.", "known_error": "It wasn't checked against measurements. A measured Sommerfeld coefficient is larger than the bare one, by the electrons' coupling to vibrations and spins.", "at_the_fermi_level_per_ev_and_atom": 0.45}, "run_times": ["r²SCAN ground state and Kubo–Greenwood sums in our DFT code (100 atoms): 198 s on 16 vCPUs (AMD EPYC)."]}